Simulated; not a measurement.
{"material": "amorphous SiO₂/largely crystalline HfO₂ with an oxide layer of 75% Zr and 25% Na", "family": "dipole layers between amorphous silica and largely crystalline hafnia", "design": {"dopant": "Zr", "codopant": "Na", "share": 25}, "added_cations_1e14_per_cm2": {"Na": 1.81, "Zr": 5.44}, "method": "Learned potentials made this structure. NEP89 quenched the two films, and PET-MAD relaxed them, and then, with every mass set to 25 u, melted the middle of the stack at 5000 K, held it at 3200 K for 4.5 ps, cooled it to 1400 K in 9 ps and then to 100 K, and relaxed it. r²SCAN at 500 eV (PAW, Γ point, dipole correction) then relaxed it for up to 12 steps, towards 0.12 eV/Å. Atoms tagged 0 stayed where the potentials put them, and those tagged 2 moved as one body. The undoped stacks' and crystalline oxides' values were calculated beforehand in the DFT code, with the same PAW files. A threshold shift is the vacuum step of a blank, which is the same stack with a layer of HfO₂, less this stack's.", "check_against_measurements": "This method missed its check: for six elements, differences between mean shifts were 0.32 V off, where 0.25 was allowed and predicting no change gives 0.44. That supports a large change's direction, and not its size. The other quantities are unchecked. No measured shift was compared for Na. No measured shift was compared for Zr.", "limits": "There is no silicon channel, gate metal or fixed charge, and the layer was put at the interface by hand. The potentials have no explicit long-range electrostatics. PET-MAD's energies favour large dipoles more than r²SCAN's do, so it probably exaggerates differences between layers. The slab's free faces can set its gap. The melt's height is fixed by an assumed volume for each oxide, which the added thickness mostly repeats.", "note": "This is one small glass. Its step scatters from glass to glass by 0.6 to 1.2 V, depending on the layer, so only the mean of many is a prediction. A state's shares are as the DFT code divides it among the atoms, and another division would give other shares.", "zero_of_the_shifts": "The blank only adds HfO₂ to HfO₂, which should shift nothing, yet its vacuum step lies 0.26 ± 0.05 V from that of the stack with no layer, for an unknown cause. So the zero of these shifts is unsure by about that much, and those from the blank were mostly more negative than the measured ones.", "threshold_shift_of_all_cells_V": {"mean": -0.462, "standard_error": 0.076, "cells": 128, "mean_from_the_stack_with_no_layer": -0.198}, "r2SCAN": {"vacuum_step_hafnia_less_silica_eV": -1.569, "slab_gap_eV": 4.288, "highest_filled_state_shares": {"O": 0.95, "Si": 0.02, "Hf": 0.02, "Zr": 0.01, "Na": 0.0}, "lowest_empty_state_shares": {"O": 0.36, "Si": 0.01, "Hf": 0.15, "Zr": 0.47, "Na": 0.0}, "threshold_shift_V": 0.02, "largest_force_left_eV_per_angstrom": 0.056, "dopants": {"Na": {"effective_coordination_number": 5.13, "oxygen_bond_angstrom": 2.45, "share_of_its_oxygens_on_Si": 0.36, "share_of_its_oxygens_on_Hf": 0.64}, "Zr": {"effective_coordination_number": 4.95, "oxygen_bond_angstrom": 2.055, "share_of_its_oxygens_on_Si": 0.38, "share_of_its_oxygens_on_Hf": 0.58}}, "Si_O_Si_bridges": 42, "oxygens_on_one_Si": 12, "O_O_bonds": 0}, "structure_from_the_learned_potentials": {"cell_angstrom": [10.5, 10.5, 29.0], "elements": "O O Si O O O O O O O Si O O O Si Si O O Si Si O O Si Si O O Si O Si Si O Si Si Si Si Si O Si Si O Si O Si O O O O O Si O O O O O O Si O O O O O O O Si O O Si O O O O O Hf O O Hf O O O O O Hf Hf Hf O Hf O O O O Hf O O O Hf O O Hf Hf O O O O O O O Hf O O O Hf Hf Hf O O O O O O O O Hf O O O Hf Hf Hf O Hf O Hf O O Hf O O O O Hf Hf Hf O O Zr Zr Zr Na O O O Zr Zr Na O O O O O O O O O Zr O", "tags": "010111010010110100001001011111000111000000000101000011110111110111111000211212212211112222212211112211211212211121122121221121121222211211221221111111111111111111111", "positions_angstrom": [[8.918, 8.432, 8.406], [3.168, 1.351, 11.752], [9.775, 1.052, 7.172], [7.858, 10.045, 10.133], [7.406, 7.509, 10.566], [5.641, 0.596, 11.109], [4.837, 8.443, 8.004], [1.41, 8.612, 12.474], [6.283, 1.078, 8.62], [0.777, 1.049, 6.585], [0.29, 9.155, 11.456], [5.702, 6.305, 5.576], [9.915, 8.09, 10.622], [5.046, 6.59, 10.028], [7.134, 6.383, 6.448], [1.7, 7.143, 13.12], [3.78, 4.45, 5.321], [2.109, 9.531, 5.46], [1.842, 8.138, 6.302], [5.511, 2.351, 7.974], [9.846, 0.829, 14.286], [2.535, 3.349, 7.275], [4.111, 5.93, 5.972], [8.107, 3.825, 10.495], [6.579, 3.515, 7.752], [0.992, 10.187, 10.437], [0.54, 1.161, 9.975], [2.655, 7.27, 14.488], [9.025, 10.076, 13.679], [8.487, 8.534, 9.947], [4.159, 5.885, 7.596], [8.142, 3.76, 7.474], [2.794, 3.078, 8.844], [5.9, 6.807, 14.192], [2.671, 4.842, 11.273], [0.047, 3.269, 12.17], [8.94, 2.442, 6.873], [2.239, 0.499, 6.158], [9.228, 8.556, 6.816], [8.087, 7.658, 6.046], [5.133, 6.892, 8.439], [8.111, 5.044, 6.449], [3.501, 2.99, 6.01], [4.367, 2.756, 9.043], [4.866, 2.257, 6.5], [10.481, 1.909, 11.285], [2.849, 6.98, 5.653], [6.94, 4.892, 10.852], [3.508, 9.333, 8.334], [3.264, 0.193, 7.44], [6.653, 6.576, 7.99], [2.259, 8.384, 7.871], [6.812, 4.841, 18.035], [2.37, 6.319, 11.856], [1.57, 3.836, 11.961], [4.072, 0.091, 11.261], [0.204, 7.961, 6.358], [2.562, 4.486, 9.692], [7.595, 2.267, 10.583], [9.577, 9.893, 12.21], [4.224, 9.665, 12.591], [9.983, 4.615, 17.963], [8.663, 4.085, 8.985], [6.9, 0.856, 10.122], [3.64, 9.814, 9.885], [9.308, 4.125, 11.558], [6.332, 6.388, 11.042], [1.789, 1.952, 9.348], [0.276, 6.511, 13.527], [9.102, 10.183, 6.563], [2.8, 1.732, 5.228], [9.939, 0.973, 8.792], [10.323, 7.861, 23.346], [5.052, 10.228, 20.165], [8.716, 2.492, 19.571], [6.822, 2.614, 23.348], [3.666, 4.746, 17.764], [1.575, 3.907, 23.72], [3.322, 1.138, 21.958], [3.424, 2.026, 17.987], [10.321, 9.113, 21.762], [3.322, 2.612, 23.346], [5.053, 0.924, 18.51], [10.397, 8.897, 19.696], [0.607, 1.855, 16.676], [8.554, 6.091, 18.269], [8.573, 1.468, 23.772], [3.322, 6.389, 21.96], [6.824, 6.388, 21.96], [8.571, 9.157, 23.72], [8.573, 5.276, 22.247], [8.489, 10.155, 20.116], [10.323, 6.391, 21.956], [1.571, 1.466, 23.77], [0.275, 3.672, 15.65], [8.772, 7.679, 19.607], [3.847, 7.242, 17.092], [10.402, 3.777, 19.665], [3.323, 7.862, 23.347], [5.072, 1.466, 23.772], [1.676, 10.311, 20.067], [10.347, 10.292, 18.204], [10.322, 1.14, 21.96], [1.512, 7.792, 19.444], [4.929, 7.659, 19.737], [5.073, 6.716, 23.772], [5.143, 6.16, 18.353], [6.822, 9.112, 21.764], [10.322, 3.863, 21.766], [4.706, 10.426, 15.81], [6.823, 8.695, 19.666], [1.796, 0.834, 18.125], [6.824, 7.861, 23.347], [1.644, 4.86, 20.129], [9.034, 4.629, 15.491], [5.068, 3.907, 23.721], [8.569, 3.908, 23.722], [5.016, 2.475, 19.89], [6.823, 1.139, 21.96], [6.661, 10.028, 18.218], [8.575, 6.716, 23.772], [5.072, 0.026, 22.247], [9.405, 7.252, 16.905], [6.683, 2.1, 18.066], [3.322, 3.862, 21.762], [3.257, 3.628, 19.49], [6.834, 3.54, 19.616], [1.571, 0.027, 22.245], [5.048, 4.996, 20.044], [5.072, 5.277, 22.248], [5.072, 9.156, 23.72], [8.571, 0.027, 22.247], [6.822, 3.861, 21.764], [2.715, 3.65, 14.85], [3.21, 8.766, 19.739], [1.57, 9.157, 23.718], [1.116, 5.448, 15.926], [8.52, 5.014, 20.127], [3.322, 9.111, 21.763], [10.322, 2.612, 23.348], [10.313, 10.451, 15.965], [1.572, 5.277, 22.248], [1.571, 6.716, 23.772], [7.426, 10.162, 13.719], [5.492, 10.431, 13.935], [8.318, 0.83, 18.395], [3.541, 2.795, 13.14], [7.309, 8.784, 16.195], [9.524, 8.895, 14.744], [3.465, 9.913, 18.107], [0.034, 3.204, 13.762], [3.107, 5.412, 15.786], [9.443, 6.568, 15.036], [6.828, 3.904, 15.716], [5.131, 1.915, 13.833], [5.069, 5.61, 14.964], [5.3, 8.258, 14.697], [1.401, 2.441, 19.355], [7.467, 6.795, 14.643], [6.796, 7.334, 18.067], [1.749, 9.861, 16.247], [8.459, 0.4, 16.518], [4.036, 4.287, 11.959], [3.497, 8.839, 15.936], [5.861, 6.645, 12.564]]}, "structure_after_r2SCAN": {"cell_angstrom": [10.5, 10.5, 29.0], "elements": "O O Si O O O O O O O Si O O O Si Si O O Si Si O O Si Si O O Si O Si Si O Si Si Si Si Si O Si Si O Si O Si O O O O O Si O O O O O O Si O O O O O O O Si O O Si O O O O O Hf O O Hf O O O O O Hf Hf Hf O Hf O O O O Hf O O O Hf O O Hf Hf O O O O O O O Hf O O O Hf Hf Hf O O O O O O O O Hf O O O Hf Hf Hf O Hf O Hf O O Hf O O O O Hf Hf Hf O O Zr Zr Zr Na O O O Zr Zr Na O O O O O O O O O Zr O", "tags": "010111010010110100001001011111000111000000000101000011110111110111111000211212212211112222212211112211211212211121122121221121121222211211221221111111111111111111111", "positions_angstrom": [[8.918, 8.432, 8.406], [3.144, 1.209, 11.765], [9.775, 1.052, 7.172], [7.811, 9.979, 10.111], [7.406, 7.442, 10.588], [5.621, 0.558, 11.09], [4.837, 8.443, 8.004], [1.355, 8.489, 12.444], [6.283, 1.078, 8.62], [0.777, 1.049, 6.585], [0.288, 9.058, 11.374], [5.702, 6.305, 5.576], [9.917, 7.972, 10.568], [5.033, 6.558, 10.01], [7.134, 6.383, 6.448], [1.618, 6.988, 13.036], [3.78, 4.45, 5.321], [2.109, 9.531, 5.46], [1.842, 8.138, 6.302], [5.511, 2.351, 7.974], [9.668, 0.592, 14.191], [2.535, 3.349, 7.275], [4.111, 5.93, 5.972], [8.103, 3.773, 10.478], [6.579, 3.515, 7.752], [0.998, 10.109, 10.378], [0.567, 1.11, 9.957], [2.54, 7.011, 14.423], [8.92, 9.824, 13.518], [8.472, 8.473, 9.941], [4.159, 5.885, 7.596], [8.142, 3.76, 7.474], [2.794, 3.078, 8.844], [5.808, 6.549, 14.12], [2.63, 4.732, 11.28], [0.011, 3.181, 12.179], [8.94, 2.442, 6.873], [2.239, 0.499, 6.158], [9.228, 8.556, 6.816], [8.087, 7.658, 6.046], [5.133, 6.892, 8.439], [8.111, 5.044, 6.449], [3.501, 2.99, 6.01], [4.367, 2.756, 9.043], [4.866, 2.257, 6.5], [10.504, 1.833, 11.279], [2.849, 6.98, 5.653], [6.916, 4.819, 10.836], [3.508, 9.333, 8.334], [3.264, 0.193, 7.44], [6.653, 6.576, 7.99], [2.259, 8.384, 7.871], [6.673, 4.149, 17.729], [2.363, 6.23, 11.796], [1.537, 3.761, 12.028], [4.092, -0.014, 11.273], [0.204, 7.961, 6.358], [2.49, 4.444, 9.696], [7.597, 2.214, 10.583], [9.549, 9.814, 12.069], [4.238, 9.558, 12.61], [9.984, 3.965, 17.709], [8.663, 4.085, 8.985], [6.89, 0.811, 10.112], [3.635, 9.741, 9.9], [9.299, 4.06, 11.541], [6.312, 6.316, 11.006], [1.826, 1.905, 9.346], [0.207, 6.297, 13.375], [9.102, 10.183, 6.563], [2.8, 1.732, 5.228], [9.939, 0.973, 8.792], [10.211, 7.103, 23.05], [4.921, 9.518, 19.856], [8.628, 1.802, 19.318], [6.711, 1.855, 23.053], [3.504, 4.189, 17.514], [1.464, 3.148, 23.425], [3.211, 0.38, 21.663], [3.277, 1.397, 17.766], [10.209, 8.355, 21.467], [3.211, 1.854, 23.051], [4.947, 0.244, 18.166], [10.268, 8.145, 19.361], [0.409, 1.426, 16.602], [8.44, 5.394, 17.879], [8.461, 0.71, 23.477], [3.211, 5.631, 21.665], [6.712, 5.63, 21.665], [8.459, 8.398, 23.425], [8.461, 4.518, 21.952], [8.405, 9.41, 19.847], [10.212, 5.632, 21.661], [1.46, 0.708, 23.475], [-0.049, 3.327, 15.715], [8.64, 6.937, 19.332], [3.7, 6.753, 16.97], [10.305, 3.062, 19.422], [3.211, 7.104, 23.052], [4.961, 0.708, 23.476], [1.557, 9.563, 19.801], [10.244, 9.651, 17.942], [10.21, 0.381, 21.664], [1.405, 7.074, 19.154], [4.858, 6.938, 19.501], [4.962, 5.958, 23.477], [5.051, 5.49, 18.086], [6.71, 8.354, 21.468], [10.21, 3.105, 21.47], [4.712, 10.12, 15.92], [6.734, 7.972, 19.389], [1.669, 0.204, 17.975], [6.712, 7.103, 23.052], [1.528, 4.171, 19.852], [8.74, 4.442, 15.603], [4.957, 3.149, 23.425], [8.458, 3.15, 23.427], [4.914, 1.791, 19.587], [6.711, 0.381, 21.665], [6.581, 9.335, 17.977], [8.463, 5.958, 23.477], [4.961, -0.732, 21.952], [9.396, 6.856, 16.785], [6.599, 1.412, 17.82], [3.211, 3.104, 21.467], [3.168, 2.955, 19.223], [6.716, 2.853, 19.314], [1.46, -0.732, 21.95], [4.952, 4.29, 19.755], [4.961, 4.518, 21.952], [4.96, 8.398, 23.425], [8.46, -0.731, 21.952], [6.711, 3.103, 21.469], [2.802, 3.324, 14.716], [3.116, 8.023, 19.448], [1.459, 8.399, 23.423], [0.949, 5.024, 15.704], [8.411, 4.316, 19.778], [3.211, 8.353, 21.468], [10.211, 1.854, 23.053], [10.249, 10.098, 15.765], [1.46, 4.518, 21.952], [1.46, 5.958, 23.477], [7.324, 9.828, 13.521], [5.475, 10.226, 14.01], [8.215, 0.148, 18.182], [3.675, 2.635, 13.067], [7.247, 8.293, 16.053], [9.468, 8.574, 14.486], [3.306, 9.267, 17.88], [-0.172, 3.064, 13.761], [2.95, 5.068, 15.641], [9.376, 6.303, 14.882], [6.581, 3.485, 15.297], [5.237, 1.721, 13.879], [4.975, 5.324, 14.837], [5.214, 7.983, 14.686], [1.311, 1.736, 19.249], [7.386, 6.532, 14.522], [6.701, 6.649, 17.748], [1.707, 9.536, 15.985], [8.338, -0.175, 16.291], [4.026, 4.173, 11.89], [3.445, 8.448, 15.865], [5.757, 6.52, 12.5]]}, "run_times": ["melt and quench of 2 cells with the learned potential PET-MAD, 64 runs (165 atoms): 2,110 to 6,546 s each on 4 vCPUs (AMD EPYC, Intel Xeon).", "r²SCAN relaxation, 128 runs (165 atoms): 109 to 1,124 s each on 16 vCPUs (AMD EPYC, Intel Xeon).", "HSE06 single point, 4 runs (165 atoms): 453 to 757 s each on 16 vCPUs (AMD EPYC)."]}